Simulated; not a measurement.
{"formula": "RaIrF6", "space_group": "R-3", "property": "orbital make-up of the electronic states", "method": {"name": "r²SCAN, with Löwdin's projections of the states", "program": "our DFT code", "known_error": "In our tests on 61 crystals, our DFT code and VASP agreed within 0.05 eV on a centre and 1 point on a share nine times in ten, but another choice of orbitals often changes a share by 10 to 60% of itself, and typically moves a centre by 0.1 eV, or by 0.3 for an early metal's d and 0.7 for a metal's p."}, "notes": ["Our DFT code projects the states on free atoms' orbitals, made orthogonal by Löwdin's method, and our own script averages over energy, so counts and shares are approximate.", "A shell's centre is the mean energy of the middle 80% of its filled states, over all its element's atoms, and its marks are the means around their 10% and 90% points. Its count includes its share of the bonds, so a formally empty shell has one too.", "What a shell has below the lowest energy that is counted, as in the 2s bands of N, O and F, is left out, so its count can be short.", "Energies are from the valence-band top, and states are counted down to −12 eV. A shell may have gaps between its marks, so its centre is a mean and needn't be a level. Weight in a distant band can pull a mark far out, and the centre too.", "The shares of the highest filled and the lowest empty state are means over any states that are degenerate with them. Those within 0.3 eV can differ, since a flatter band nearby can outweigh that state.", "The rest of the states lies in shells that aren't named, such as most elements' outer s, or in no orbital, as between the atoms. Most metals' empty p shells aren't projected on, so their neighbours' counts and shares take in part of that weight.", "The empty d shell of Ra is projected on for the shares, and not for the counts.", "The d shell of Ra is wide enough to take in part of the neighbours' states, so its weight in the filled states can be too high.", "These states are calculated without spin–orbit coupling, which would split Ir 5d.", "The remaining notes are on the crystal's structure and ground state.", "Nearly all the compounds of Ra from which the hull is built are copies of like elements' compounds, so a missing competing phase is likelier than usual.", "With spin–orbit coupling a gap in r²SCAN is usually too narrow, so it needn't be nearer the real one than the gap without.", "The magnetic orders were compared without spin–orbit coupling, which is strong on Ir, and can change which is lowest.", "r²SCAN can choose the wrong magnetic order, or give one to a crystal that really has none."], "caution": "The crystal's structure or ground state is in some doubt; see the notes after the results.", "structure": {"cell": {"a": 7.518, "c": 7.41}, "sites": [["Ra", "3a", 0, 0, 0], ["Ir", "3b", 0, 0, 0.5], ["F", "18f", 0.0665, 0.2293, 0.6613]], "relaxed_in": "r²SCAN", "starting_structure": "a calculated one, made by putting other elements into a structure from the Materials Project or the Crystallography Open Database, with its cell estimated from like compounds, by learned potentials and a fit to DFT's volumes"}, "values": {"filled_shells": {"Ir 5d": {"electrons_per_atom": 6.4, "centre_eV": -3.22, "lower_mark_eV": -7.0, "upper_mark_eV": -0.1}, "F 2p": {"electrons_per_atom": 5.6, "centre_eV": -4.47, "lower_mark_eV": -6.6, "upper_mark_eV": -2.8}}, "shares_within_0.3_eV_of_the_valence_band_top_percent": {"Ir 5d": 67, "F 2p": 31, "Ra 6d": 1, "the rest": 1}, "shares_within_0.3_eV_of_the_conduction_band_bottom_percent": {"Ir 5d": 72, "F 2p": 26, "Ra 6d": 1, "the rest": 1}, "shares_of_the_highest_filled_state_percent": {"Ir 5d": 64, "F 2p": 34, "the rest": 1}, "shares_of_the_lowest_empty_state_percent": {"Ir 5d": 72, "F 2p": 27, "Ra 6d": 1}, "other_spins_edge_below_the_valence_band_top_eV": 0.26, "other_spins_edge_above_the_conduction_band_bottom_eV": 2.55, "top_and_bottom_have_opposite_spins": false}, "ground_state": {"method": "r²SCAN", "program": "our DFT code", "energy_above_hull_meV_per_atom": 0, "magnetic_order": "ferromagnetic", "kind_of_order_is_decided_in_this_method": false}, "notes_on_the_results": {"notes": ["The remaining notes are on the crystal's structure and ground state.", "The magnetic order is undecided, since the lowest states are too close to rank with confidence.", "A distortion to a lower symmetry strains the crystal by up to 2.2% and shifts atoms by up to 0.02 Å, which is averaged out in the structure that is given.", "Without a U, the gap in r²SCAN of a compound with moments on an open d shell can be several times too narrow."]}, "run_times": {"this_property": ["Our DFT code, r²SCAN single point with density of states, 2 runs (8 atoms, 6×6×6 k-mesh, 1,452-point k-mesh for the density of states, spin-polarised): 36 to 38 s each on 16 vCPUs (AMD EPYC).", "Of these, the runs added for the analysis of the shells (methods run: r²SCAN) used 10 vCPU-minutes.", "Of these, the runs added for the analysis of the band edges (methods run: r²SCAN) used 9.6 vCPU-minutes.", "A calculation may also rest on runs that weren't added for it."]}}